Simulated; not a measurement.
{"formula": "BeS", "space_group": "F-43m", "property": "the band gap in the modified Becke–Johnson potential, a semilocal stand-in for a hybrid", "method": {"name": "the mBJ potential, starting from the crystal as relaxed in r²SCAN", "program": "VASP 6.6.1", "run_in": "mBJ", "in_general": "Tran and Blaha's potential (2009) is made for gaps. It is self-consistent on the ground state's structure and magnetic order, without spin–orbit coupling. In our tests against measured gaps, it erred by 0.2 eV without bias for 29 common s–p semiconductors, where r²SCAN was 0.55 too low. mBJ averaged 0.7 too low for wide-gap insulators, 0.4 for empty d shells and 1.3 for copper(I). Open d shells can be far off. VASP gives the potential and its levels, and our own scripts find the band edges.", "caveats": ["The authors of mBJ fitted its two parameters to the measured band gaps of 23 solids, and this crystal may have been among them."]}, "structure": {"cell": {"a": 4.869}, "sites": [["Be", "4a", 0, 0, 0], ["S", "4c", 0.25, 0.25, 0.25]], "relaxed_in": "r²SCAN", "starting_structure": "a measured one from the Crystallography Open Database"}, "values": {"band_gap_in_mBJ_in_eV": 4.15, "excess_of_the_least_direct_gap_over_the_band_gap_in_mBJ_in_eV": 2.38}, "notes_on_the_results": {"notes": ["Band gap in mBJ, by VASP, on the structure that r²SCAN gave: 4.15 eV, indirect, from Γ to X. The least direct gap is 6.52 eV, at a point near k = (0.06, 0.02, 0). Here k is in the reciprocal axes of the conventional cell.", "The potential's strength c, which follows from the cell's mean of |∇ρ|/ρ, is 1.22. Becke and Johnson's own potential has c = 1.", "Band gap in r²SCAN itself, by our DFT code in the ground state: 3.59 eV, indirect, from Γ to X."]}, "run_times": {"this_calculation": ["VASP, mBJ ground state and band-edge search (2 atoms, 7×7×7 k-mesh): 24 s on 16 vCPUs (AMD EPYC)."]}}